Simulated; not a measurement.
{"formula": "Er2MgSe4", "space_group": "Fd-3m", "property": "point defect", "of": {"defect": "Ca on Er's site"}, "method": {"name": "HSE06 supercell at one k-point, with the atoms held where r²SCAN+rVV10 left them after a search in PBEsol, and corrected for its size", "program": "VASP 6.6.1, with our DFT code for the band gap and the permittivities, and pydefect 0.10.1 for the correction", "known_error": "Only two deep acceptors' levels were checked, which were 0.06 and 0.13 eV deeper than measured; it binds localised holes less deeply than our study in r²SCAN, by up to 2 eV in the widest gaps."}, "notes": ["Charges from +1 to −1 were calculated, in a supercell of 56 atoms whose images lie 11.5 Å apart. There, at one mean-value k-point, away from Γ, VASP relaxed seven defect structures with PBEsol, and then, with r²SCAN+rVV10, the best at each charge that the defect held. A relaxation stops, often at its first step in the second functional, once it is predicted to gain under 4 meV more in the first or 8 meV in the second, and that gain is counted. One that runs out of steps may have up to 50 meV left. The size correction (after Kumagai and Oba) uses a static permittivity of 12.3.", "Only the nearest neighbours are listed, so longer bonds may be left out.", "A shallow level's depth isn't the hybrid's own, since the model takes its mass and permittivity from the study in r²SCAN.", "The remaining notes are on the crystal's structure and ground state.", "Er is calculated as trivalent, with its 4f electrons held in the core, so their moment and levels are left out. Its PAW file is pslibrary's, regenerated with an added f projector that was set by agreement with VASP.", "The gap in r²SCAN+rVV10 is typically 20 to 30% too narrow, by our tests."], "caution": "The crystal's structure or ground state is in some doubt; see the notes after the results.", "structure": {"origin_choice": 2, "cell": {"a": 11.488}, "sites": [["Er", "16c", 0, 0, 0], ["Mg", "8b", 0.375, 0.375, 0.375], ["Se", "32e", 0.2452, 0.2452, 0.2452]], "relaxed_in": "r²SCAN+rVV10", "starting_structure": "a calculated one from the Materials Project"}, "values": {"host_band_gap_eV": 2.18, "stable_charges": [0, -1], "further_charges_may_be_stable": true, "transition_levels": [{"charges": "0/-1", "above_valence_band_eV": 0.09, "below_conduction_band_eV": 2.1, "kind": "shallow acceptor"}]}, "ground_state": {"method": "r²SCAN+rVV10", "program": "our DFT code", "energy_above_hull_meV_per_atom": 4, "magnetic_order_without_4f_moments": "none"}, "notes_on_the_results": {"notes": ["VASP then ran HSE06 on two of the defect's structures and on the perfect cell, with the atoms held. Those are the states that were stable in r²SCAN or might become so, and the hybrid hasn't tested any other charge. The valence-band top is the perfect cell's highest level, moved by r²SCAN's step from its k-point to the true top, and the gap of 2.2 eV is HSE06's by our DFT code. The 4f electrons of Er are held in the core, so any band edge, level or trapping that they would bring is left out.", "As the Fermi level rises through the gap, the defect's charge goes from 0 to −1. (0/−1) is shallow: no deeper state of its hole was found, and a hydrogen-like model with a calculated band mass of 0.95 free-electron masses binds it by roughly 0.085 eV. No positive state was found to be stable in the gap (but no starting structure put a second hole into the first one's distortion).", "Counting from the valence-band top, the study from r²SCAN+rVV10's energies, in the same gap, has (0/−1) at 0.28 eV. That study's energy at a charge of 0 isn't plain r²SCAN's, whose self-interaction tends to spread a carrier. The trapped hole's energy is taken from its orbital, as calculated in the same structure without that carrier.", "At a charge of −1, it has 6 Se at 2.91 Å, where Er had 6 Se at 2.82 Å.", "The remaining notes are on the crystal's structure and ground state.", "Learned potentials relaxed some other structures of this formula and put them higher, and DFT didn't calculate them, so one may still be lower."]}, "run_times": {"this_property": ["Our DFT code, r²SCAN single point, 2 runs (14 atoms): 7 s (3×3×3 k-mesh) and 19 s (5×5×5 k-mesh) on 4 vCPUs.", "Our DFT code, r²SCAN single point with band energies, 3 runs (14 atoms): from 10 s (3×3×3 k-mesh, bands at 2 k-points) to 14 s (3×3×3 k-mesh, bands at 22 k-points) on 4 vCPUs, summing to 36 s.", "Our DFT code, HSE06 single point (14 atoms, 3×3×3 k-mesh): 22 s on 16 vCPUs (AMD EPYC).", "Our DFT code, r²SCAN DFPT Γ-point phonons, permittivity and Born charges with their ground state (14 atoms, 4×4×4 k-mesh, 6×6×6 k-mesh for the field's response in a reduced basis): 4.2 min on 16 vCPUs (AMD EPYC).", "pydefect, finite-size charge corrections, 11 runs: 2 to 3 s each on 4 vCPUs, summing to 23 s.", "Its runs, timed or not, include those on the perfect crystal, and the semilocal search for the defect's structures."]}}